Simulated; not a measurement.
{"formula": "La2ScAlO6", "space_group": "P2_1/c", "property": "lattice thermal conductivity", "of": {"temperature_K": 300}, "method": {"name": "the phonons' Boltzmann equation with three-phonon, four-phonon and isotope scattering, and wave-like tunnelling between branches, on forces from r²SCAN", "program": "The DFT code, phono3py 4.13 and FourPhonon 1.3, with our own scripts for the force constants", "known_error": "In our test of r²SCAN near 300 K on 44 crystals that are bonded in three dimensions, it lay typically 13% above single crystals' measured values and 50% above polycrystals', and one in ten was off by a factor of 2."}, "notes": ["The crystal is taken as perfectly ordered, and any mixing of its elements on one kind of site, as in a solid solution, would usually lower the conductivity, and greatly if their masses differ widely.", "The conductivity is a mean over directions, for the perfect lattice as it is at 0 K, whether or not that survives to this temperature.", "The force constants were fitted to the forces in 70 randomly displaced supercells, with Born charges found by perturbation theory with r²SCAN.", "The strongest bonds set the cubic forces' share, which says little of a loosely held atom.", "The carriers' medians are weighted by the heat that each mode carries, and that of the free path needn't be the product of the other two. These medians follow whichever modes still carry the heat, so more scattering can raise them.", "Branches are counted from the lowest at each wavevector.", "The phonons' mesh has 405 wavevectors, and a listed mode's share of the heat is that of all its equivalent wavevectors together. The modes nearest Γ also stand for the longer waves that the mesh misses, so their shares, and those of the lowest frequencies, depend on the mesh.", "Tunnelling between branches is in the conductivity, and is left out of the shares of the heat and of the medians.", "An element's sites are numbered in the order in which the structure lists them.", "Wavevectors q are in the reciprocal axes of the conventional cell.", "The remaining notes are on the crystal's structure and ground state.", "The gap in r²SCAN is typically 20 to 30% too narrow, by our tests."], "values": {"conductivity_W_per_m_K": 4.8, "conductivity_by_axis_W_per_m_K": {"a": 5.2, "b": 4.9, "c": 4.5}, "principal_conductivities_W_per_m_K": [4.2, 4.9, 5.2], "isotopically_pure_conductivity_W_per_m_K": 4.8, "conductivity_in_100_nm_grains_W_per_m_K": 3.4, "conductivity_by_axis_within_one_100_nm_grain_W_per_m_K": {"a": 3.6, "b": 3.5, "c": 3.2}, "frequency_below_which_heat_is_carried_in_100_nm_grains_cm-1": {"50%": 87, "90%": 407}, "percent_of_heat_by_the_lowest_three_branches_in_100_nm_grains": 50, "lattice_thermal_diffusivity_mm2_per_s": 1.8, "isochoric_heat_capacity_MJ_per_m3_K": 2.68, "heat_carriers": {"median_free_path_nm": 36, "median_speed_km_per_s": 3.2, "median_lifetime_ps": 11, "percent_of_heat_capacity_that_carries_half_the_heat": 0.45}, "frequency_below_which_heat_is_carried_cm-1": {"50%": 60, "90%": 343}, "percent_of_heat_by_frequency_cm-1": {"0 to 50": 33, "50 to 100": 36, "100 to 150": 6, "150 to 200": 3, "200 to 250": 5, "250 to 300": 5, "300 to 350": 3, "350 to 400": 3, "400 to 450": 3, "over 450": 4}, "percent_of_heat_by_branch": {"1": 22, "2": 27, "3": 17, "4": 1, "5": 3, "6": 1, "7 to 60": 28}, "modes_that_carry_the_most_heat": [{"branch": 3, "at": "q = (1/9, 0, −1/5)", "equivalent_wavevectors": 2, "frequency_cm-1": 56, "speed_km_per_s": 6.9, "lifetime_ps": 24, "percent_of_heat": 4.3}, {"branch": 3, "at": "q = (1/9, 0, 0)", "equivalent_wavevectors": 2, "frequency_cm-1": 58, "speed_km_per_s": 6.5, "lifetime_ps": 21, "percent_of_heat": 3.4}, {"branch": 2, "at": "q = (0, 1/9, 0)", "equivalent_wavevectors": 2, "frequency_cm-1": 28, "speed_km_per_s": 4.0, "lifetime_ps": 60, "percent_of_heat": 3.2}, {"branch": 1, "at": "q = (0, 1/9, 0)", "equivalent_wavevectors": 2, "frequency_cm-1": 25, "speed_km_per_s": 3.7, "lifetime_ps": 67, "percent_of_heat": 3.1}, {"branch": 2, "at": "q = (0, 0, 1/5)", "equivalent_wavevectors": 2, "frequency_cm-1": 34, "speed_km_per_s": 3.9, "lifetime_ps": 48, "percent_of_heat": 2.9}, {"branch": 3, "at": "q = (1/9, 1/9, −1/5)", "equivalent_wavevectors": 4, "frequency_cm-1": 68, "speed_km_per_s": 5.8, "lifetime_ps": 12, "percent_of_heat": 2.5}, {"branch": 2, "at": "q = (1/9, 0, −1/5)", "equivalent_wavevectors": 2, "frequency_cm-1": 29, "speed_km_per_s": 3.8, "lifetime_ps": 42, "percent_of_heat": 2.2}, {"branch": 3, "at": "q = (0, 1/9, 0)", "equivalent_wavevectors": 2, "frequency_cm-1": 43, "speed_km_per_s": 5.8, "lifetime_ps": 20, "percent_of_heat": 2.2}], "heat_capacity_weighted_anharmonic_linewidth_percent_of_frequency": 2.4, "cubic_forces_at_classical_thermal_displacements_percent_of_harmonic": 12, "four_phonon_percent_of_heat_carrying_phonons_scattering": 7, "tunnelling_percent_of_conductivity": 12}, "structure": {"cell": {"a": 5.555, "b": 5.548, "c": 9.593, "beta": 125.12}, "sites": [["La", "4e", 0.257, 0.0227, 0.7509], ["Sc", "2a", 0, 0, 0], ["Al", "2d", 0.5, 0, 0.5], ["O", "4e", 0.1869, 0.0118, 0.2605], ["O", "4e", 0.2743, 0.7136, 0.0391], ["O", "4e", 0.3273, 0.2322, 0.0394]], "relaxed_in": "r²SCAN", "starting_structure": "a calculated one from the Alexandria database"}, "ground_state": {"method": "r²SCAN", "program": "dft", "energy_above_hull_meV_per_atom": 17, "magnetic_order": "none"}, "notes_on_the_results": {"notes": ["The direction of the lowest principal value lies 4° from the normal to a and b.", "The conductivity would be 6% higher without four-phonon scattering, and 1% lower in the relaxation-time approximation.", "Our own correction for the longest sound waves, which phono3py's mesh samples poorly, gives 15% of the conductivity.", "The grains' walls are taken to scatter every phonon. The conductivity in grains includes 0.59 W/(m K) of tunnelling, which was calculated again with the walls' scattering added to the modes' widths. The values by axis within one grain include tunnelling.", "Tunnelling isn't calculated again for the mean values without four-phonon scattering and with one isotope of each element, but is held at 0.59 W/(m K).", "By the fitted force constants, the lowest optical mode at Γ is 73 cm⁻¹, moving the atoms mostly along b, with 77% of its kinetic energy on La and 23% on O (11% on O2 and 10% on O3); and the lowest mode of the waves that double the cell, at q = (0, 0, 1/2), is 59 cm⁻¹, moving the atoms mostly along b, with 76% of its kinetic energy on La and 19% on O. A mode can be low because its atoms are heavy, so these shares needn't show which atom is held most loosely.", "A separate calculation of its harmonic spectrum, by frozen waves, found no imaginary mode at its own wavevectors."]}, "run_times": {"this_property": ["Drawing of randomly displaced supercells: 2 s on 4 vCPUs (AMD EPYC).", "r²SCAN single point, 68 runs: from 8 s (60 atoms, 2×2×2 k-mesh) to 26 s (100 atoms, 2×2×2 k-mesh) on 16 vCPUs, summing to 17 min.", "r²SCAN single point, 6 runs (60 atoms, 6 k-points): 21 to 26 s each on 4 vCPUs (AMD EPYC), summing to 2.3 min.", "r²SCAN DFPT permittivity and Born charges with their ground state (20 atoms, 36 k-points, further k-points of its own for the field's response): 17 s on 16 vCPUs (AMD EPYC).", "phono3py and FourPhonon, phonon Boltzmann transport with three-phonon scattering and randomly sampled four-phonon processes, after a fit of force constants to given forces (20 atoms, 405 three-phonon q-points): 5.0 min on 16 vCPUs (Intel Xeon).", "Together these used 6.2 vCPU-hours."]}}